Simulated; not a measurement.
{"material": "WSeTe on PtTe₂", "family": "stacked monolayers of transition-metal dichalcogenides", "design": {"first": "PtTe2", "second": "WSeTe"}, "what": "The band offsets of one monolayer on another. The barrier for an electron is the second sheet's conduction edge less the first's, and for a hole the first's valence edge less the second's. Where a sheet's two faces are of different elements, the one named last faces the other sheet. A polar sheet's free structure may be given either way up. No sheet's stability was tested. Structures are Cartesian, in Å.", "method": "Each free sheet is relaxed in r²SCAN+rVV10 within its structure type, after a rough relaxation in PBEsol. Its band edges against the vacuum are HSE06's, with r²SCAN's shift by spin–orbit coupling. A slightly strained common cell, relaxed in r²SCAN+rVV10, adds the dipole that joining makes. It stands for a twisted or incommensurate stack, on which the spacing and binding depend. The sheets' mixing of states and screening of each other are left out, as are excitons, and an alloy is one ordered cell. All is in VASP, without spin polarisation.", "check_against_measurements": {"summary": "Five measured barriers for electrons, all between dichalcogenides of Mo, W or Pt, were missed by 0.07 eV on average, and the difference between two that share a sheet by 0.13 eV, against 0.29 for predicting no change. Three are differences of excitons' energies that neglect their binding, so are probably too small (Baranowski 2017, Catanzaro 2023, Zhao 2024), one is converted from a valence offset (Li 2021, with Goryca 2019's gaps), and the only one from tunnelling spectra was missed by 0.26 eV (Zhang 2025). No polar sheet, no sheet of Zr, Hf or Pd, and no gap or binding energy was checked.", "properties": {"barrier for electrons": {"bar": "missed, with only five measured junctions and four independent changes, where it asks for six of each (their error in a change was 0.13 eV, against 0.29 for predicting none)", "least_change_taken_as_resolved": "0.3 eV"}}, "failed": {"barrier for holes": "an error in a change of 1.12 eV, against a bar of 0.35 and 1.07 for predicting no change, mostly through three doubtful measurements among nine"}}, "caution": "Some of these results are doubtful; see the notes after them.", "first": {"name": "PtTe2", "formula": "PtTe2", "structure_type": "octahedra, like CdI₂", "edges_against_the_facing_vacuum_eV": {"r2SCAN": {"valence": -4.886, "conduction": -4.085}, "HSE06": {"valence": -4.987, "conduction": -3.945}, "HSE06_with_spin_orbit_shift": {"valence": -4.587, "conduction": -3.94}}, "edges_in_this_cell's_zone": ["Γ", "0.79 Å⁻¹ from Γ"], "gap_eV": 0.646, "least_direct_gap_eV": 1.376, "vacuum_rise_from_far_to_facing_side_eV": 0.0, "before_relaxing": {"symbols": ["Te", "Pt", "Te"], "cell": [[3.9182, 0.0, 0.0], [-1.9591, 3.393261, 0.0], [0.0, 0.0, 17.092035]], "positions": [[0.0, 2.262174, 7.0], [0.0, 0.0, 8.546017], [1.9591, 1.131087, 10.092035]]}, "relaxed": {"symbols": ["Te", "Pt", "Te"], "cell": [[3.96068, 0.0, 0.0], [-1.98034, 3.43005, 0.0], [0.0, 0.0, 16.809308]], "positions": [[-0.0, 2.2867, 7.0], [-0.0, 0.0, 8.404654], [1.98034, 1.14335, 9.809308]]}}, "second": {"name": "WSeTe", "formula": "WTeSe", "structure_type": "trigonal prisms, like MoS₂", "edges_against_the_facing_vacuum_eV": {"r2SCAN": {"valence": -4.731, "conduction": -3.255}, "HSE06": {"valence": -4.903, "conduction": -3.104}, "HSE06_with_spin_orbit_shift": {"valence": -4.648, "conduction": -3.154}}, "edges_in_this_cell's_zone": ["K", "K"], "gap_eV": 1.493, "least_direct_gap_eV": 1.493, "vacuum_rise_from_far_to_facing_side_eV": -0.772, "before_relaxing": {"symbols": ["Se", "W", "Te"], "cell": [[3.3667, 0.0, 0.0], [-1.68335, 2.915648, 0.0], [0.0, 0.0, 17.626594]], "positions": [[-0.0, 1.943765, 7.0], [0.0, 0.0, 8.681272], [-0.0, 1.943765, 10.626594]]}, "relaxed": {"symbols": ["Se", "W", "Te"], "cell": [[3.420132, 0.0, 0.0], [-1.710066, 2.961921, 0.0], [0.0, 0.0, 17.471381]], "positions": [[-0.0, 1.974614, 7.0], [-0.0, 0.0, 8.614194], [-0.0, 1.974614, 10.471381]]}}, "alignment": "type I, with both carriers lowest in PtTe₂", "barriers_from_first_into_second_eV": {"electron": 0.645, "hole": 0.202}, "stack": {"principal_strains": [[-0.0014, -0.0014], [0.0015, 0.0015]], "spacing_A": 3.912, "rigid_binding_meV_per_A2": 15.59, "rise_of_second_sheet_by_the_dipole_eV": -0.141, "before_relaxing": {"symbols": ["Te", "Pt", "Te", "Te", "Pt", "Te", "Te", "Pt", "Te", "Se", "W", "Te", "Se", "W", "Te", "Se", "W", "Te", "Se", "W", "Te"], "cell": [[6.850189, 0.0, 0.0], [-3.425094, 5.932437, 0.0], [0.0, 0.0, 23.862689]], "positions": [[2.283396, 3.954958, 7.0], [0.0, 3.954958, 8.404654], [1.141698, 1.977479, 9.809308], [2.283396, 0.0, 7.0], [0.0, 0.0, 8.404654], [-2.283396, 3.954958, 9.809308], [-1.141698, 1.977479, 7.0], [3.425095, 1.977479, 8.404654], [4.566793, 0.0, 9.809308], [0.31, 2.147479, 16.862689], [-1.402547, 3.136219, 15.248495], [0.31, 2.147479, 13.391308], [3.735095, 2.147479, 16.862689], [2.022547, 3.136219, 15.248495], [3.735095, 2.147479, 13.391308], [-1.402547, 5.113698, 16.862689], [0.31, 0.17, 15.248495], [-1.402547, 5.113698, 13.391308], [2.022547, 5.113698, 16.862689], [3.735095, 0.17, 15.248495], [2.022547, 5.113698, 13.391308]]}, "relaxed": {"symbols": ["Te", "Pt", "Te", "Te", "Pt", "Te", "Te", "Pt", "Te", "Se", "W", "Te", "Se", "W", "Te", "Se", "W", "Te", "Se", "W", "Te"], "cell": [[6.850189, 0.0, 0.0], [-3.425094, 5.932437, 0.0], [0.0, 0.0, 24.197828]], "positions": [[2.283286, 3.955411, 7.000138], [0.000165, 3.955337, 8.409184], [1.146774, 1.977477, 9.813754], [2.283287, -0.000322, 7.000563], [0.000294, -0.000228, 8.410378], [-2.284543, 3.951863, 9.817168], [-1.140698, 1.977449, 7.0], [3.425384, 1.977394, 8.405672], [4.563713, 0.003122, 9.816381], [0.309249, 2.147506, 17.197828], [-1.403509, 3.136903, 15.584894], [0.306544, 2.148331, 13.731052], [3.734552, 2.14734, 17.197094], [2.022279, 3.13585, 15.584904], [3.734722, 2.146602, 13.723823], [-1.402847, 5.113864, 17.197515], [0.31017, 0.169906, 15.585444], [-1.400616, 5.115688, 13.726646], [2.022259, 5.113488, 17.197594], [3.73548, 0.169853, 15.58442], [2.024622, 5.111622, 13.728167]]}}, "notes_on_the_results": {"warnings": ["One barrier is too near zero for this method to settle the type of alignment."]}, "run_times": ["r²SCAN+rVV10 relaxation of a free sheet in VASP, on 8×8 k-points (3 atoms): 242 s on 16 vCPUs (AMD EPYC).", "r²SCAN and HSE06 bands of a free sheet in VASP, on 12×12 k-points (3 atoms): 158 s on 16 vCPUs (Intel Xeon).", "r²SCAN bands of a free sheet with spin–orbit coupling in VASP, on 24×24 k-points (3 atoms): 163 s on 16 vCPUs (Intel Xeon).", "r²SCAN+rVV10 relaxation of a free sheet in VASP, on 9×9 k-points (3 atoms): 325 s on 16 vCPUs (Intel Xeon).", "r²SCAN and HSE06 bands of a free sheet in VASP, on 18×18 k-points (3 atoms): 241 s on 16 vCPUs (Intel Xeon).", "r²SCAN bands of a free sheet with spin–orbit coupling in VASP, on 36×36 k-points (3 atoms): 333 s on 16 vCPUs (AMD EPYC).", "r²SCAN+rVV10 search for the stack's spacing in VASP, on 3×3 k-points (21 atoms): 915 s on 16 vCPUs (AMD EPYC).", "r²SCAN+rVV10 relaxation of the stack in VASP, on 3×3 k-points (21 atoms): 417 s on 16 vCPUs (AMD EPYC).", "r²SCAN+rVV10 energy and dipole of the stack in VASP, on 3×3 k-points (21 atoms): 191 s on 16 vCPUs (AMD EPYC).", "r²SCAN+rVV10 energy and dipole of the stack's lower sheet in VASP, on 3×3 k-points (9 atoms): 104 s on 16 vCPUs (Intel Xeon).", "r²SCAN+rVV10 energy and dipole of the stack's upper sheet in VASP, on 3×3 k-points (12 atoms): 188 s on 16 vCPUs (AMD EPYC)."]}